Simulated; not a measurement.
{"material": "amorphous SiO₂/largely crystalline HfO₂ with an oxide layer of 75% Zr and 25% Ce", "family": "dipole layers between amorphous silica and largely crystalline hafnia", "design": {"dopant": "Ce", "codopant": "Zr", "share": 75}, "added_cations_1e14_per_cm2": {"Ce": 1.81, "Zr": 5.44}, "method": "Learned potentials made this structure. NEP89 quenched the two films, and PET-MAD relaxed them, and then, with every mass set to 25 u, melted the middle of the stack at 5000 K, held it at 3200 K for 4.5 ps, cooled it to 1400 K in 9 ps and then to 100 K, and relaxed it. r²SCAN at 500 eV (PAW, Γ point, dipole correction) then relaxed it for up to 12 steps, towards 0.12 eV/Å. Atoms tagged 0 stayed where the potentials put them, and those tagged 2 moved as one body. The undoped stacks' and crystalline oxides' values were calculated beforehand in the DFT code, with the same PAW files. A threshold shift is the vacuum step of a blank, which is the same stack with a layer of HfO₂, less this stack's.", "check_against_measurements": "This method missed its check: for six elements, differences between mean shifts were 0.32 V off, where 0.25 was allowed and predicting no change gives 0.44. That supports a large change's direction, and not its size. The other quantities are unchecked. No measured shift was compared for Ce. No measured shift was compared for Zr.", "limits": "There is no silicon channel, gate metal or fixed charge, and the layer was put at the interface by hand. The potentials have no explicit long-range electrostatics. PET-MAD's energies favour large dipoles more than r²SCAN's do, so it probably exaggerates differences between layers. The slab's free faces can set its gap. The melt's height is fixed by an assumed volume for each oxide, which the added thickness mostly repeats.", "note": "This is one small glass. Its step scatters from glass to glass by 0.6 to 1.2 V, depending on the layer, so only the mean of many is a prediction. A state's shares are as the DFT code divides it among the atoms, and another division would give other shares.", "zero_of_the_shifts": "The blank only adds HfO₂ to HfO₂, which should shift nothing, yet its vacuum step lies 0.26 ± 0.05 V from that of the stack with no layer, for an unknown cause. So the zero of these shifts is unsure by about that much, and those from the blank were mostly more negative than the measured ones.", "threshold_shift_of_all_cells_V": {"mean": -0.289, "standard_error": 0.06, "cells": 124, "mean_from_the_stack_with_no_layer": -0.02}, "r2SCAN": {"vacuum_step_hafnia_less_silica_eV": -1.33, "slab_gap_eV": 1.286, "highest_filled_state_shares": {"O": 0.95, "Si": 0.0, "Hf": 0.05, "Zr": 0.0, "Ce": 0.0}, "lowest_empty_state_shares": {"O": 0.04, "Si": 0.0, "Hf": 0.0, "Zr": 0.0, "Ce": 0.96}, "threshold_shift_V": -0.098, "largest_force_left_eV_per_angstrom": 0.096, "dopants": {"Ce": {"effective_coordination_number": 5.15, "oxygen_bond_angstrom": 2.248, "share_of_its_oxygens_on_Si": 0.77, "share_of_its_oxygens_on_Hf": 0.31}, "Zr": {"effective_coordination_number": 5.54, "oxygen_bond_angstrom": 2.1, "share_of_its_oxygens_on_Si": 0.37, "share_of_its_oxygens_on_Hf": 0.77}}, "Si_O_Si_bridges": 38, "oxygens_on_one_Si": 20, "O_O_bonds": 0}, "structure_from_the_learned_potentials": {"cell_angstrom": [10.5, 10.5, 29.0], "elements": "O Si Si Si O O O Si O O O Si Si O Si O Si Si Si O Si O O Si O O O Si Si O O O O O Si O O Si O O Si O O O O Si O O Si O O O O Si O Si O O O Si Si O O Si O O O O O O O O O O O O O O O Hf O O O Hf O O O Hf O O Hf O Hf O O O O Hf O O O Hf O O Hf O O Hf Hf Hf O O O Hf O Hf O O O O O Hf Hf Hf Hf O O O Hf Hf O O Hf O O O Hf Hf Hf O Hf O O O O Zr O O O O Zr O Ce Ce Zr O O Zr O Zr O Zr O O O O O O", "tags": "001111000001101110010001101001100011101001111100110101001111100011011110122121111112121212212111211222211221211221212212121221111222122211212221111111111111111111111111", "positions_angstrom": [[3.377, 3.662, 5.829], [4.443, 4.417, 6.813], [6.919, 6.274, 9.028], [3.624, 8.005, 15.577], [9.167, 7.928, 12.102], [8.035, 5.834, 13.004], [4.053, 10.207, 8.277], [3.452, 9.07, 7.274], [10.32, 10.194, 5.642], [0.429, 7.787, 6.926], [9.6, 4.135, 7.14], [5.853, 8.231, 13.568], [4.18, 10.084, 9.934], [0.727, 4.237, 5.185], [9.805, 0.44, 11.441], [3.425, 8.753, 10.543], [2.15, 7.864, 11.02], [1.226, 7.245, 8.274], [0.24, 4.218, 8.259], [5.91, 2.441, 9.571], [5.361, 7.169, 6.757], [0.87, 9.965, 8.097], [9.397, 2.346, 5.152], [7.86, 6.967, 11.867], [0.933, 1.55, 9.621], [4.699, 8.564, 6.37], [8.781, 10.385, 12.504], [9.644, 3.925, 5.553], [10.428, 0.563, 8.772], [2.638, 6.472, 11.719], [10.326, 8.985, 14.391], [4.219, 6.012, 6.69], [7.773, 5.666, 7.784], [6.551, 6.678, 5.765], [1.843, 1.389, 10.941], [3.242, 0.78, 10.521], [10.04, 3.951, 9.713], [0.819, 9.331, 6.597], [10.045, 4.138, 12.445], [2.749, 7.837, 8.112], [1.814, 3.294, 6.032], [7.873, 6.759, 10.245], [4.961, 9.45, 12.988], [0.051, 4.3, 17.787], [7.109, 8.822, 14.424], [3.781, 3.042, 12.198], [6.019, 4.172, 6.42], [0.948, 5.666, 8.37], [10.479, 8.039, 13.03], [9.501, 10.361, 9.908], [9.992, 1.498, 7.519], [1.292, 8.564, 12.25], [1.41, 1.772, 5.621], [5.107, 3.834, 9.6], [2.364, 9.515, 6.146], [7.235, 5.285, 6.275], [5.579, 2.946, 16.153], [2.215, 2.662, 11.872], [1.017, 7.703, 9.843], [9.282, 3.586, 11.138], [6.545, 1.709, 16.465], [4.112, 3.984, 8.337], [5.928, 7.349, 8.285], [10.37, 1.303, 5.937], [5.994, 5.153, 9.655], [7.668, 3.627, 11.231], [1.483, 3.366, 7.629], [6.38, 7.519, 12.223], [5.694, 10.352, 10.425], [9.312, 1.944, 11.204], [4.241, 3.91, 10.949], [8.346, 4.826, 5.158], [10.298, 9.616, 19.054], [3.279, 5.41, 22.031], [10.277, 0.159, 22.028], [8.36, 3.935, 19.147], [6.777, 7.937, 21.841], [5.076, 3.669, 19.421], [0.598, 4.108, 15.043], [6.67, 7.471, 19.553], [4.771, 6.346, 20.19], [3.56, 1.421, 17.908], [2.995, 5.638, 18.368], [10.278, 3.936, 23.417], [10.0, 6.339, 15.966], [8.526, 2.642, 23.788], [1.545, 1.861, 16.461], [1.528, 1.273, 22.311], [3.254, 9.503, 14.992], [5.027, 7.895, 23.796], [3.279, 3.934, 23.413], [7.172, 9.366, 18.903], [5.03, 1.272, 22.311], [1.602, 6.905, 20.266], [1.162, 9.857, 16.646], [8.508, 1.432, 20.154], [3.276, 2.683, 21.827], [8.641, 0.129, 18.482], [5.315, 1.121, 20.179], [1.532, 5.082, 23.848], [3.278, 0.156, 22.025], [8.528, 6.528, 22.328], [1.527, 2.642, 23.781], [6.83, 1.042, 13.734], [10.046, 2.687, 16.148], [8.528, 10.339, 23.845], [10.279, 5.412, 22.035], [10.346, 7.71, 19.691], [10.277, 9.192, 23.423], [1.64, 0.595, 18.299], [4.786, 1.814, 12.487], [5.028, 2.641, 23.783], [10.27, 2.687, 21.83], [8.571, 5.393, 17.612], [5.028, 5.081, 23.846], [3.252, 7.645, 19.065], [10.269, 7.939, 21.842], [8.525, 7.896, 23.803], [1.196, 7.45, 17.89], [6.777, 2.685, 21.828], [6.824, 6.176, 18.075], [8.527, 1.275, 22.313], [6.762, 2.755, 19.749], [5.03, 6.524, 22.324], [6.779, 3.934, 23.416], [4.014, 8.037, 17.139], [8.551, 6.815, 20.279], [10.214, 1.213, 14.694], [4.927, 0.483, 14.119], [3.278, 9.19, 23.42], [6.78, 5.41, 22.033], [1.529, 10.337, 23.842], [10.4, 3.004, 19.689], [5.027, 10.337, 23.842], [1.525, 7.896, 23.795], [8.53, 5.083, 23.849], [3.455, 4.59, 20.003], [3.573, 2.646, 16.25], [6.778, 9.19, 23.422], [4.967, 8.661, 19.57], [1.528, 6.525, 22.325], [6.779, 0.157, 22.028], [3.276, 7.935, 21.839], [2.851, 9.694, 18.992], [5.626, 0.381, 16.136], [4.972, 10.447, 18.683], [0.866, 0.494, 11.924], [6.783, 1.47, 18.094], [2.319, 6.99, 15.387], [3.207, 1.524, 14.604], [1.527, 0.31, 14.959], [9.184, 7.337, 18.032], [2.357, 5.494, 13.585], [6.796, 1.538, 11.262], [8.361, 10.45, 14.536], [2.938, 4.445, 16.081], [0.308, 6.523, 13.505], [1.486, 5.543, 16.907], [8.853, 9.768, 16.581], [10.271, 8.295, 16.544], [10.069, 1.694, 18.009], [9.44, 5.112, 14.181], [4.795, 7.395, 14.549], [3.768, 3.987, 13.505], [1.539, 4.023, 19.999], [8.552, 4.219, 15.91], [1.212, 1.43, 20.056], [8.074, 1.658, 15.942]]}, "structure_after_r2SCAN": {"cell_angstrom": [10.5, 10.5, 29.0], "elements": "O Si Si Si O O O Si O O O Si Si O Si O Si Si Si O Si O O Si O O O Si Si O O O O O Si O O Si O O Si O O O O Si O O Si O O O O Si O Si O O O Si Si O O Si O O O O O O O O O O O O O O O Hf O O O Hf O O O Hf O O Hf O Hf O O O O Hf O O O Hf O O Hf O O Hf Hf Hf O O O Hf O Hf O O O O O Hf Hf Hf Hf O O O Hf Hf O O Hf O O O Hf Hf Hf O Hf O O O O Zr O O O O Zr O Ce Ce Zr O O Zr O Zr O Zr O O O O O O", "tags": "001111000001101110010001101001100011101001111100110101001111100011011110122121111112121212212111211222211221211221212212121221111222122211212221111111111111111111111111", "positions_angstrom": [[3.377, 3.662, 5.829], [4.443, 4.417, 6.813], [6.92, 6.294, 8.999], [3.342, 8.138, 15.382], [8.985, 8.188, 12.02], [7.848, 6.015, 12.814], [4.053, 10.207, 8.277], [3.452, 9.07, 7.274], [10.32, 10.194, 5.642], [0.429, 7.787, 6.926], [9.6, 4.135, 7.14], [5.65, 8.362, 13.434], [4.116, 10.086, 9.944], [0.727, 4.237, 5.185], [9.665, 0.562, 11.389], [3.392, 8.723, 10.523], [2.075, 7.91, 10.996], [1.226, 7.245, 8.274], [0.24, 4.218, 8.259], [5.811, 2.481, 9.615], [5.361, 7.169, 6.757], [0.87, 9.965, 8.097], [9.397, 2.346, 5.152], [7.706, 7.2, 11.743], [0.902, 1.573, 9.617], [4.699, 8.564, 6.37], [8.534, 10.631, 12.413], [9.644, 3.925, 5.553], [10.428, 0.563, 8.772], [2.489, 6.521, 11.738], [10.182, 9.166, 14.226], [4.219, 6.012, 6.69], [7.773, 5.666, 7.784], [6.551, 6.678, 5.765], [1.76, 1.437, 10.962], [3.11, 0.702, 10.598], [9.984, 4.049, 9.702], [0.819, 9.331, 6.597], [9.918, 4.181, 12.414], [2.749, 7.837, 8.112], [1.814, 3.294, 6.032], [7.85, 6.904, 10.158], [4.781, 9.614, 12.893], [-0.302, 4.507, 17.596], [6.931, 8.894, 14.282], [3.681, 3.187, 12.172], [6.019, 4.172, 6.42], [0.948, 5.666, 8.37], [10.337, 8.187, 12.894], [9.532, 10.33, 9.916], [9.992, 1.498, 7.519], [1.175, 8.697, 12.142], [1.41, 1.772, 5.621], [5.074, 3.904, 9.622], [2.364, 9.515, 6.146], [7.235, 5.285, 6.275], [5.21, 2.957, 15.775], [2.143, 2.792, 11.75], [0.961, 7.727, 9.814], [9.173, 3.652, 11.08], [6.193, 1.809, 16.293], [4.112, 3.984, 8.337], [5.928, 7.349, 8.285], [10.37, 1.303, 5.937], [6.025, 5.171, 9.658], [7.565, 3.678, 11.284], [1.483, 3.366, 7.629], [6.202, 7.706, 12.06], [5.619, 10.391, 10.428], [9.195, 2.02, 10.953], [4.21, 4.073, 10.968], [8.346, 4.826, 5.158], [9.894, 9.848, 18.834], [2.869, 5.686, 21.832], [9.867, 0.435, 21.828], [7.979, 4.169, 18.931], [6.367, 8.213, 21.641], [4.685, 3.929, 19.244], [0.346, 4.335, 14.918], [6.278, 7.725, 19.344], [4.375, 6.595, 19.989], [3.216, 1.678, 17.657], [2.591, 5.846, 18.217], [9.868, 4.212, 23.217], [9.656, 6.54, 15.73], [8.116, 2.918, 23.589], [1.216, 2.102, 16.233], [1.118, 1.548, 22.111], [2.971, 9.646, 14.815], [4.617, 8.17, 23.597], [2.869, 4.21, 23.214], [6.842, 9.59, 18.678], [4.62, 1.547, 22.111], [1.205, 7.177, 20.068], [0.833, 10.097, 16.454], [8.123, 1.678, 19.935], [2.866, 2.959, 21.628], [8.258, 0.397, 18.237], [4.908, 1.381, 19.99], [1.122, 5.358, 23.648], [2.868, 0.432, 21.825], [8.118, 6.804, 22.128], [1.117, 2.918, 23.582], [6.556, 1.152, 13.802], [9.737, 2.864, 16.005], [8.118, 10.614, 23.645], [9.869, 5.688, 21.836], [9.952, 7.973, 19.518], [9.867, 9.467, 23.224], [1.309, 0.856, 18.088], [4.629, 1.924, 12.448], [4.618, 2.917, 23.583], [9.86, 2.963, 21.63], [8.198, 5.592, 17.404], [4.618, 5.357, 23.647], [2.886, 7.892, 18.866], [9.859, 8.214, 21.642], [8.115, 8.171, 23.603], [0.905, 7.686, 17.669], [6.367, 2.961, 21.629], [6.482, 6.422, 17.865], [8.117, 1.551, 22.114], [6.358, 3.007, 19.56], [4.62, 6.799, 22.125], [6.369, 4.21, 23.216], [3.676, 8.178, 16.955], [8.138, 7.104, 20.087], [9.867, 1.397, 14.56], [4.598, 0.585, 14.078], [2.868, 9.466, 23.22], [6.37, 5.686, 21.833], [1.119, 10.613, 23.642], [10.022, 3.236, 19.509], [4.617, 10.613, 23.643], [1.115, 8.171, 23.595], [8.12, 5.359, 23.649], [3.058, 4.824, 19.848], [3.194, 2.874, 15.969], [6.368, 9.465, 23.223], [4.6, 8.921, 19.368], [1.118, 6.8, 22.125], [6.369, 0.433, 21.828], [2.866, 8.211, 21.64], [2.49, 9.94, 18.764], [5.326, 0.413, 16.087], [4.603, 10.706, 18.474], [0.693, 0.687, 12.017], [6.326, 1.726, 17.939], [2.03, 7.142, 15.159], [2.848, 1.632, 14.384], [1.182, 0.452, 14.718], [8.926, 7.449, 17.846], [2.011, 5.488, 13.525], [6.664, 1.601, 11.31], [8.094, 10.572, 14.455], [2.64, 4.702, 15.923], [0.071, 6.648, 13.309], [1.144, 5.754, 16.765], [8.55, 9.865, 16.407], [9.998, 8.474, 16.372], [9.77, 1.902, 17.83], [9.153, 5.269, 14.039], [4.569, 7.558, 14.41], [3.573, 4.068, 13.52], [1.131, 4.281, 19.844], [8.235, 4.354, 15.7], [0.853, 1.679, 19.859], [7.79, 1.726, 15.994]]}, "run_times": ["melt and quench of 2 cells with the learned potential PET-MAD, 64 runs (168 atoms): 2,177 to 7,781 s each on 4 vCPUs (AMD EPYC, Intel Xeon).", "r²SCAN relaxation, 128 runs (168 atoms): 385 to 3,536 s each on 16 vCPUs (AMD EPYC, Intel Xeon).", "HSE06 single point, 4 runs (168 atoms): 550 to 2,776 s each on 16 vCPUs (AMD EPYC, Intel Xeon)."]}